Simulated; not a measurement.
{"formula": "ScHf2Te4", "space_group": "C2/m", "property": "plasma frequency and Fermi velocity", "method": {"name": "r²SCAN+rVV10", "program": "The DFT code and BoltzTraP2 26.3.1", "known_error": "In our tests on 28 metals, its plasma frequencies missed the measured ones by 13% in the median and were mostly too high, most of all in the magnets Fe and FeSn, at 1.7 and 2.6 times the measured."}, "notes": ["BoltzTraP2 interpolated the bands from 296 irreducible k-points. The sums over the Fermi surface are at 300 K, without spin–orbit coupling. The plasma frequency is Drude's, unscreened. All electrons are taken to have one mean free path λ, which isn't calculated. Correlations that make electrons heavier are left out."], "structure": {"cell": {"a": 15.172, "b": 3.932, "c": 7.088, "beta": 117.11}, "sites": [["Sc", "2a", 0, 0, 0], ["Hf", "4i", 0.2505, 0, 0.2989], ["Te", "4i", 0.1071, 0, 0.4532], ["Te", "4i", 0.3635, 0, 0.033]], "relaxed_in": "r²SCAN+rVV10", "starting_structure": "a calculated one from the Alexandria database"}, "values": {"plasma_frequency_eV": 2.4, "rms_fermi_velocity_1e5_m_per_s": 3.67, "resistivity_times_mean_free_path_1e-16_ohm_m2": 33.3, "lowest_plasma_frequency_eV": 1.43, "highest_plasma_frequency_eV": 2.97, "resistivity_times_mean_free_path_along_best_axis_1e-16_ohm_m2": 21.3, "resistivity_times_mean_free_path_along_worst_axis_1e-16_ohm_m2": 84.1}, "ground_state": {"method": "r²SCAN+rVV10", "program": "dft", "energy_above_hull_meV_per_atom": 9, "magnetic_order": "none"}, "notes_on_the_results": {"notes": ["The plasma frequency is 2.97 eV along b, 2.51 at 15° from the normal to the ab plane and 1.43 at 15° from a, with a root mean square of 2.40. On their own k-mesh, these sums have 0.44 states per eV and atom at the Fermi level.", "The resistivity times λ is 21.3 × 10⁻¹⁶ Ω m² along b, 32.0 at 10° from the normal to the ab plane and 84.1 at 10° from a, with a harmonic mean of 33.3."]}, "run_times": {"this_property": ["r²SCAN+rVV10 single point with band energies, 3 runs (7 atoms, 240 k-points): from 11 s (bands at 112 k-points) to 21 s (bands at 320 k-points) on 16 vCPUs (AMD EPYC), summing to 46 s.", "BoltzTraP2, band interpolation and Boltzmann transport, 2 runs (7 atoms, 3 bands): 3 s (112 irreducible k-points) and 3 s (296 irreducible k-points) on 4 vCPUs (Intel Xeon).", "Together these used 13 vCPU-minutes."]}}